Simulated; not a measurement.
{"guest": "Al", "face": "Ru(10-11)", "about": "Al in place of Ru, from the face inwards. That bears on whether it gathers at the face of a growing film of Ru, or is buried in it. The face was cut from the crystal with a = 2.71, c = 4.28 Å.", "method": "Plane-wave PAW DFT in VASP 6.6.1, with its usual datasets at 450 eV. rev-vdW-DF2 made the structures, from the proposals of the learned potential PET-MAD. RPBE, BEEF-vdW and r²SCAN+rVV10 are single points on those, with all lengths scaled to each one's own lattice. The face is an ideal one, in a small cell with no other defect, and energies are electronic unless they say otherwise. The slab is Ru60, 10.5 Å thick with its lowest 20 atoms held, in a cell of 0.66 nm² by 24.1 Å. Its k-mesh is 3×3 for structures and 4×4 shifted for energies, which are extrapolated from a Gaussian smearing of 0.2 eV, and have a dipole correction. The slab's runs have no spin, and each state was tested for a magnet from one start in rev-vdW-DF2. Against rev-vdW-DF2's, lengths are +0.9% in RPBE, +0.8% in BEEF-vdW, -0.3% in r²SCAN+rVV10. The guest is counted from solid Al, and the atom that it replaces from solid Ru.", "search": "One Ru atom was replaced in each of 4 of its planes. At each site, PET-MAD relaxed 32 starts up to 1.5 Å off the site, and DFT the lowest one or two that stayed within 2.4 Å of it and left the other atoms on theirs. Any structure in which whole planes of the film had slid was set aside, even if lower, since these values are for the unfaulted film. The guest may be lower between the atoms, on top of the face, or where a neighbour has filled the site, none of which is sought here, and nor is any barrier.", "known_errors": ["Our check against measurements, mostly quoted ones, had only lone atoms in pure metals, with no halogen and only two on a lattice site. It added the interstitials' zero-point energies. For the deepest H's energy against the enthalpy of solution in the bulk, in 14 cases (H), rev-vdW-DF2 was off by a mean 0.11 eV (24% of their mean size), and by 21% in the changes between them, which met our mark. The first figure is 42% in RPBE, 52% in BEEF-vdW and 23% in r²SCAN+rVV10. For the face's state against the deepest, beside the enthalpy of segregation, in 15 cases (C, S, Si and H), rev-vdW-DF2 was off by a mean 0.29 eV (23% of their mean size), and by 56% in the changes between them, which missed our mark. The first figure is 25% in RPBE, 25% in BEEF-vdW and 30% in r²SCAN+rVV10. Those on a lattice site were off by 0.70 eV (50%) and 0.75 eV (79%), against measurements that we had marked beforehand as weak.", "In random samples, the differences between a case's states and tops moved by a mean 0.01 eV (1% of their mean size) and at most 0.10 eV, in 174 cases, with two more k-points each way in rev-vdW-DF2. Lone atoms' formation energies then moved by a mean 0.01 eV (1% of their mean size) and at most 0.14 eV, in 171 cases. The Bader charges' grid wasn't tested.", "Our DFT code, a second code with its own datasets, differed on the energies between states and tops by a mean 0.02 eV (1% of their mean size) and at most 0.14 eV, in 122 cases, and in r²SCAN+rVV10 by a mean 0.02 eV (1% of their mean size) and at most 0.15 eV, in 122 cases. It didn't repeat the formation energies.", "On lattice sites, a larger slab moved those differences in rev-vdW-DF2 by a mean 0.11 eV (13% of their mean size) and at most 0.53 eV, in 18 cases, and the formation energies by a mean 0.09 eV (5% of their mean size) and at most 0.59 eV, in 20 cases.", "Between the atoms, a larger slab moved those differences in rev-vdW-DF2 by a mean 0.08 eV (4% of their mean size) and at most 0.37 eV, in 9 cases, and the formation energies by a mean 0.05 eV (4% of their mean size) and at most 0.20 eV, in 9 cases.", "With three times the starts, on the same potential, 1 of 119 states and 1 of 15 tops were new or over 0.05 eV lower."], "sites": [{"site_under_the_outermost_atoms_Å": 0.0, "the_guest_lies": "in the site", "formation_energy_eV": {"rev-vdW-DF2": -1.75, "RPBE": -1.61, "BEEF-vdW": -1.63, "r²SCAN+rVV10": -1.84, "range": "0.23 eV, 13% of their mean size", "signs": "agree"}, "energy_over_that_at_4.4_Å_eV": {"rev-vdW-DF2": -1.13, "RPBE": -0.91, "BEEF-vdW": -0.91, "r²SCAN+rVV10": -1.13, "range": "0.22 eV, 22% of their mean size", "signs": "agree"}, "in_rev-vdW-DF2": {"move_off_the_site_Å": 0.17, "height_over_the_clean_face's_outermost_atoms_Å": 0.15, "nearest_neighbours_Å": {"Ru": [2.65, 2.68, 2.68, 2.72, 2.72, 2.74, 2.74, 2.74]}, "bader_charge_e": 1.34, "largest_move_of_a_film_atom_Å": 0.05, "it_and_its_neighbours_Å": "Al 0.00 0.00 0.15; Ru 1.53 2.12 -0.27; Ru -0.24 -2.63 -0.29; Ru -2.42 -1.06 -0.29; Ru 2.16 -1.64 0.01; Ru -2.24 1.53 0.01; Ru 1.73 0.06 -1.98; Ru -0.49 1.66 -1.98; Ru -0.71 -0.99 -2.32"}}, {"site_under_the_outermost_atoms_Å": 0.3, "the_guest_lies": "in the site", "formation_energy_eV": {"rev-vdW-DF2": -1.57, "RPBE": -1.48, "BEEF-vdW": -1.5, "r²SCAN+rVV10": -1.66, "range": "0.18 eV, 12% of their mean size", "signs": "agree"}, "energy_over_that_at_4.4_Å_eV": {"rev-vdW-DF2": -0.95, "RPBE": -0.78, "BEEF-vdW": -0.78, "r²SCAN+rVV10": -0.95, "range": "0.17 eV, 20% of their mean size", "signs": "agree"}, "in_rev-vdW-DF2": {"move_off_the_site_Å": 0.17, "height_over_the_clean_face's_outermost_atoms_Å": -0.13, "nearest_neighbours_Å": {"Ru": [2.64, 2.64, 2.64, 2.71, 2.71, 2.72, 2.72, 2.81, 2.81]}, "bader_charge_e": 1.46, "largest_move_of_a_film_atom_Å": 0.08, "it_and_its_neighbours_Å": "Al 0.00 0.00 -0.13; Ru 0.30 2.62 0.01; Ru 2.39 1.12 0.01; Ru -1.54 -2.14 0.00; Ru -2.15 1.64 -0.28; Ru 2.24 -1.52 -0.28; Ru -1.97 -0.42 -1.97; Ru 0.23 -2.00 -1.97; Ru -0.41 1.73 -2.31; Ru 1.77 0.16 -2.31"}}, {"site_under_the_outermost_atoms_Å": 2.3, "the_guest_lies": "in the site", "formation_energy_eV": {"rev-vdW-DF2": -0.58, "RPBE": -0.64, "BEEF-vdW": -0.69, "r²SCAN+rVV10": -0.67, "range": "0.11 eV, 17% of their mean size", "signs": "agree"}, "energy_over_that_at_4.4_Å_eV": {"rev-vdW-DF2": 0.05, "RPBE": 0.05, "BEEF-vdW": 0.04, "r²SCAN+rVV10": 0.04, "range": "0.01 eV, of values near zero", "signs": "agree"}, "in_rev-vdW-DF2": {"move_off_the_site_Å": 0.03, "height_over_the_clean_face's_outermost_atoms_Å": -2.31, "nearest_neighbours_Å": {"Ru": [2.6, 2.65, 2.65, 2.66, 2.66, 2.67, 2.67, 2.67, 2.73, 2.73, 2.73, 2.73]}, "bader_charge_e": 1.95, "largest_move_of_a_film_atom_Å": 0.04, "it_and_its_neighbours_Å": "Al 0.00 0.00 -2.31; Ru 0.67 0.94 0.03; Ru -1.72 -0.06 -0.29; Ru 0.49 -1.65 -0.29; Ru -1.97 -0.42 -4.04; Ru 0.23 -2.01 -4.04; Ru -1.54 -2.15 -1.96; Ru 2.43 1.06 -1.94; Ru 0.23 2.64 -1.94; Ru -2.20 1.61 -2.27; Ru 2.22 -1.58 -2.27; Ru 1.78 0.14 -4.38; Ru -0.43 1.73 -4.38"}}, {"site_under_the_outermost_atoms_Å": 4.4, "the_guest_lies": "in the site", "formation_energy_eV": {"rev-vdW-DF2": -0.62, "RPBE": -0.7, "BEEF-vdW": -0.72, "r²SCAN+rVV10": -0.71, "range": "0.10 eV, 15% of their mean size", "signs": "agree"}, "in_rev-vdW-DF2": {"move_off_the_site_Å": 0.01, "height_over_the_clean_face's_outermost_atoms_Å": -4.36, "nearest_neighbours_Å": {"Ru": [2.66, 2.66, 2.67, 2.67, 2.67, 2.68, 2.72, 2.72, 2.73, 2.73, 2.75, 2.75]}, "bader_charge_e": 1.85, "largest_move_of_a_film_atom_Å": 0.05, "it_and_its_neighbours_Å": "Al 0.00 0.00 -4.36; Ru 0.22 2.63 -4.01; Ru 2.43 1.04 -4.01; Ru -1.55 -2.15 -4.03; Ru -1.99 -0.45 -6.08; Ru 0.21 -2.03 -6.08; Ru 0.66 0.92 -1.93; Ru 1.76 0.12 -6.44; Ru -0.44 1.71 -6.44; Ru -2.22 1.59 -4.36; Ru 2.21 -1.60 -4.36; Ru -1.77 -0.13 -2.26; Ru 0.44 -1.73 -2.26"}}], "run_times": ["rev-vdW-DF2 single points on a crystal at several volumes in VASP, 2 runs (1 to 2 atoms): 364 to 370 s each on 16 vCPUs (AMD EPYC).", "RPBE single points on a crystal at several volumes in VASP, 2 runs (1 to 2 atoms): 19 to 45 s each on 16 vCPUs (AMD EPYC).", "BEEF-vdW single points on a crystal at several volumes in VASP, 2 runs (1 to 2 atoms): 347 to 384 s each on 16 vCPUs (AMD EPYC).", "r²SCAN+rVV10 single points on a crystal at several volumes in VASP, 2 runs (1 to 2 atoms): 100 to 132 s each on 16 vCPUs (AMD EPYC).", "a search with the learned potential PET-MAD, 5 runs (60 atoms): 32 to 61 s each on 16 vCPUs (AMD EPYC, Intel Xeon).", "rev-vdW-DF2 relaxation of a slab in VASP, with the learned potential PET-MAD choosing the steps, 6 runs (60 atoms): 936 to 1,524 s each on 16 vCPUs (AMD EPYC, Intel Xeon).", "rev-vdW-DF2 single point on a slab in VASP, with Bader's charges by critic2, 5 runs (60 atoms): 866 to 1,086 s each on 16 vCPUs (AMD EPYC, Intel Xeon).", "RPBE, BEEF-vdW and r²SCAN+rVV10 single points on a slab in VASP, 5 runs (60 atoms): 4,089 to 7,650 s each on 16 vCPUs (AMD EPYC, Intel Xeon).", "rev-vdW-DF2 test for spin in VASP, 5 runs (60 atoms): 2,128 to 3,772 s each on 16 vCPUs (AMD EPYC, Intel Xeon)."]}